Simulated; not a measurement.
{"formula": "Ti6CuSe2", "space_group": "P-62m", "property": "plasma frequency and Fermi velocity", "method": {"name": "r²SCAN", "program": "The DFT code and BoltzTraP2 26.3.1", "known_error": "In our tests on 28 metals, its plasma frequencies missed the measured ones by 13% in the median and were mostly too high, most of all in the magnets Fe and FeSn, at 1.7 and 2.6 times the measured."}, "notes": ["BoltzTraP2 interpolated the bands from 140 irreducible k-points. The sums over the Fermi surface are at 300 K, without spin–orbit coupling. The plasma frequency is Drude's, unscreened. All electrons are taken to have one mean free path λ, which isn't calculated. Correlations that make electrons heavier are left out."], "values": {"plasma_frequency_eV": 2.24, "rms_fermi_velocity_1e5_m_per_s": 2.28, "resistivity_times_mean_free_path_1e-16_ohm_m2": 24.4, "lowest_plasma_frequency_eV": 1.16, "highest_plasma_frequency_eV": 3.51, "resistivity_times_mean_free_path_along_best_axis_1e-16_ohm_m2": 10.5, "resistivity_times_mean_free_path_along_worst_axis_1e-16_ohm_m2": 72.7}, "structure": {"cell": {"a": 6.839, "c": 3.498}, "sites": [["Ti", "3f", 0.4127, 0, 0], ["Ti", "3g", 0.7508, 0, 0.5], ["Cu", "1a", 0, 0, 0], ["Se", "2d", "1/3", "2/3", 0.5]], "relaxed_in": "r²SCAN", "starting_structure": "a calculated one from the Open Quantum Materials Database"}, "ground_state": {"method": "r²SCAN", "program": "dft", "energy_above_hull_meV_per_atom": 26, "magnetic_order": "none"}, "notes_on_the_results": {"notes": ["The plasma frequency is 1.16 eV in the ab plane and 3.51 along c, with a root mean square of 2.24. On their own k-mesh, these sums have 0.58 states per eV and atom at the Fermi level.", "The resistivity times λ is 72.7 × 10⁻¹⁶ Ω m² in the ab plane and 10.5 along c, with a harmonic mean of 24.4."]}, "run_times": {"this_property": ["r²SCAN single point with band energies, 2 runs (9 atoms, 396 k-points): 21 s (bands at 56 k-points) and 36 s (bands at 140 k-points) on 4 vCPUs (AMD EPYC).", "r²SCAN single point with band energies (9 atoms, 396 k-points, bands at 320 k-points): 15 s on 16 vCPUs (AMD EPYC).", "BoltzTraP2, band interpolation and Boltzmann transport, 2 runs (9 atoms, 9 bands): 4 s (56 irreducible k-points) and 5 s (140 irreducible k-points) on 4 vCPUs (AMD EPYC).", "Together these used 8.4 vCPU-minutes."]}}